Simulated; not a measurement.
{"formula": "MgTa3Ru4", "space_group": "Pmmm", "property": "Mössbauer parameters", "of": {"nucleus": "99Ru"}, "method": {"name": "r²SCAN", "program": "dft", "known_error": "In our tests its isomer shifts missed 11 measured ones by 0.06 mm/s on average, of a range of 1.9."}, "notes": ["The parameters are for atoms at rest. Velocities are for the γ ray of 89.4 keV. The coupling is eQVzz, for the excited level's tabulated quadrupole moment Q of +231 mb (Stone, IAEA, INDC(NDS)-0833, 2021). A site's number counts its element's sites in the structure's order.", "The hyperfine field rests on the calculated magnetic order, leaves out its orbital and dipolar parts, which can be as large, and isn't given as a value. In our tests on two oxides, with parallel spins, it was 0.9 and 2.9 times the measured one.", "The isomer shift is against Ru metal, from the density at the nucleus by a straight line that is fitted to the measured shifts of 11 sites. Four of those are complex ions, which we calculated in salts of our own choice. We haven't compared this nucleus's calculated couplings with measured ones.", "Spin–orbit coupling is left out, which can move the gradients at and beside Ta. In our tests it moved some heavy elements' by next to nothing, and Bi's in Bi₂Se₃ by over half.", "The gradients are those of the magnetic state, whose order, uneven filling of the orbitals or slight distortion can give a site a gradient or an asymmetry that the structure's symmetry forbids."], "caution": "The crystal's structure or ground state is in some doubt; see the notes after the results.", "structure": {"cell": {"a": 3.146, "b": 4.445, "c": 8.823}, "sites": [["Mg", "1a", 0, 0, 0], ["Ta", "1c", 0, 0, 0.5], ["Ta", "2r", 0, 0.5, 0.241], ["Ru", "1f", 0.5, 0.5, 0], ["Ru", "1h", 0.5, 0.5, 0.5], ["Ru", "2s", 0.5, 0, 0.2567]], "relaxed_in": "r²SCAN", "starting_structure": "a calculated one from the Alexandria database"}, "values": {"sites": {"Ru1": {"isomer_shift_mm_per_s": -0.18, "quadrupole_coupling_mm_per_s": 0.41, "Vzz_1e21_V_per_m2": 5.25, "asymmetry": 0.02, "Vzz_axis": "along c", "contact_hyperfine_field_T": null}, "Ru2": {"isomer_shift_mm_per_s": -0.04, "quadrupole_coupling_mm_per_s": -0.16, "Vzz_1e21_V_per_m2": -2.11, "asymmetry": 0.59, "Vzz_axis": "along c", "contact_hyperfine_field_T": null}, "Ru3": {"isomer_shift_mm_per_s": -0.1, "quadrupole_coupling_mm_per_s": -0.08, "Vzz_1e21_V_per_m2": -1.01, "asymmetry": 0.34, "Vzz_axis": "along b", "contact_hyperfine_field_T": null}}, "mean_isomer_shift_mm_per_s": -0.11}, "ground_state": {"method": "r²SCAN", "program": "dft", "energy_above_hull_meV_per_atom": 36, "magnetic_order": "ferromagnetic", "kind_of_order_is_decided_in_this_method": false}, "notes_on_the_results": {"notes": ["At Ru1 the calculation gives a contact hyperfine field of −0.4 T, counted as positive along the crystal's net spin moment.", "At Ru2 the calculation gives a contact hyperfine field of −0.9 T, counted as positive along the crystal's net spin moment.", "At Ru3 the calculation gives a contact hyperfine field of −0.8 T, counted as positive along the crystal's net spin moment.", "By Löwdin's projections, Ru1's d orbitals hold 7.60 electrons, and dxy + dx²−y² − (dxz + dyz)/2 − dz² is +0.24, with z along the axis of Vzz; Ru2's d orbitals hold 7.33 electrons, and dxy + dx²−y² − (dxz + dyz)/2 − dz² is 0.00, with z along the axis of Vzz; Ru3's d orbitals hold 7.45 electrons, and dxy + dx²−y² − (dxz + dyz)/2 − dz² is +0.09, with z along the axis of Vzz. These counts move charge from anions to cations, so they compare only between sites with like neighbours, and to about 0.03 electron. A positive imbalance makes Vzz more positive, but uneven p orbitals, which aren't counted, often outweigh it.", "The remaining notes are on the crystal's structure and ground state.", "The crystal lies 36 meV per atom above another structure of this formula, one built by analogy with a form of MgRu₄Sn₃, in space group I4/mmm.", "The magnetic order is undecided, since the lowest states are too close to rank with confidence. DFT often gives a metal weak moments that the real one lacks, so this one's may not be real."]}, "run_times": {"this_property": ["r²SCAN single point with electric field gradients, 2 runs (8 atoms, spin-polarised): 46 s (1,400 k-points) and 1.9 min (3,192 k-points) on 16 vCPUs (AMD EPYC).", "r²SCAN single point (8 atoms, 704 k-points, spin-polarised): 38 s on 16 vCPUs (AMD EPYC).", "Together these used 54 vCPU-minutes."]}}